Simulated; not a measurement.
{"formula": "NbFeB", "space_group": "Pnma", "property": "orbital make-up of the electronic states", "method": {"name": "r²SCAN, with Löwdin's projections of the states", "program": "our DFT code", "known_error": "In our tests on 61 crystals, our DFT code and VASP agreed within 0.05 eV on a centre and 1 point on a share nine times in ten, but another choice of orbitals often changes a share by 10 to 60% of itself, and typically moves a centre by 0.1 eV, or by 0.3 for an early metal's d and 0.7 for a metal's p."}, "notes": ["Our DFT code projects the states on free atoms' orbitals, made orthogonal by Löwdin's method, and our own script averages over energy, so counts and shares are approximate.", "A shell's centre is the mean energy of the middle 80% of its filled states, over all its element's atoms, and its marks are the means around their 10% and 90% points. Its count includes its share of the bonds, so a formally empty shell has one too.", "Energies are from the Fermi level, and states are counted down to −12 eV, or −17 for Nb 4d and B 2p. A shell may have gaps between its marks, so its centre is a mean and needn't be a level. Weight in a distant band can pull a mark far out, and the centre too.", "Densities of states are of both spins, and are converged to about 5%, except beside narrow peaks and in dips. Those at the Fermi level are averaged over about 0.1 eV, so beside a steep edge they take in its tail.", "The rest of the states lies in shells that aren't named, such as most elements' outer s, or in no orbital, as between the atoms. Most metals' empty p shells aren't projected on, so their neighbours' counts and shares take in part of that weight.", "The remaining notes are on the crystal's structure and ground state.", "r²SCAN puts the magnetic metals Cr, Fe and Co too low in energy beside many of their compounds, so one that has been made can seem unstable, most of all where that element is among its competing phases.", "r²SCAN can give a metal moments that are too large, or that the real one lacks, and can choose the wrong order."], "values": {"filled_shells": {"Nb 4d": {"electrons_per_atom": 4.2, "centre_eV": -2.9, "lower_mark_eV": -6.7, "upper_mark_eV": -0.8}, "Fe 3d": {"electrons_per_atom": 6.7, "centre_eV": -2.74, "lower_mark_eV": -4.8, "upper_mark_eV": -1.0}, "B 2p": {"electrons_per_atom": 2.7, "centre_eV": -3.49, "lower_mark_eV": -5.7, "upper_mark_eV": -1.3}}, "states_at_the_fermi_level_per_eV_per_atom": 0.27, "mean_states_per_eV_per_atom_in_ranges_from_the_fermi_level": {"−1.5 to 0 eV": 0.62, "−0.3 to 0 eV": 0.33, "0 to 0.3 eV": 0.28, "0 to 1.5 eV": 0.62}, "shares_at_the_fermi_level_percent": {"Fe 3d": 46, "Nb 4d": 38, "B 2p": 11, "the rest": 4}, "states_at_the_fermi_level_per_eV_per_atom_of_its_element": {"Nb 4d": 0.31, "Fe 3d": 0.38, "B 2p": 0.093}}, "structure": {"cell": {"a": 5.954, "b": 3.215, "c": 7.062}, "sites": [["Nb", "4c", 0.0353, 0.25, 0.174], ["Fe", "4c", 0.137, 0.25, 0.5566], ["B", "4c", 0.2623, 0.25, 0.8696]], "relaxed_in": "r²SCAN", "starting_structure": "a calculated one from the Open Quantum Materials Database"}, "ground_state": {"method": "r²SCAN", "program": "our DFT code", "energy_above_hull_meV_per_atom": 55, "magnetic_order": "ferromagnetic"}, "notes_on_the_results": {"notes": ["Within 1.5 eV of the Fermi level the density of states, per eV and atom and averaged over about 0.1 eV, is highest (1.01) at the lower end of that range. Within 1.5 eV of the Fermi level it is lowest (0.24) at +0.05 eV."]}, "run_times": {"this_property": ["Our DFT code, r²SCAN single point with density of states (12 atoms, 330 k-points, 2,200-point k-mesh for the density of states, spin-polarised): 86 s on 16 vCPUs (Intel Xeon)."]}}